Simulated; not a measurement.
{"formula": "YIr2GaSi", "space_group": "P4/nmm", "property": "orbital make-up of the electronic states", "method": {"name": "r²SCAN, with Löwdin's projections of the states", "program": "our DFT code", "known_error": "In our tests on 61 crystals, our DFT code and VASP agreed within 0.05 eV on a centre and 1 point on a share nine times in ten, but another choice of orbitals often changes a share by 10 to 60% of itself, and typically moves a centre by 0.1 eV, or by 0.3 for an early metal's d and 0.7 for a metal's p."}, "notes": ["Our DFT code projects the states on free atoms' orbitals, made orthogonal by Löwdin's method, and our own script averages over energy, so counts and shares are approximate.", "A shell's centre is the mean energy of the middle 80% of its filled states, over all its element's atoms, and its marks are the means around their 10% and 90% points. Its count includes its share of the bonds, so a formally empty shell has one too.", "Energies are from the Fermi level, and states are counted down to −12 eV, or −17 for Y 4d, Ga 4s, Ga 4p and Si 3p. A shell may have gaps between its marks, so its centre is a mean and needn't be a level. Weight in a distant band can pull a mark far out, and the centre too.", "Densities of states are of both spins, and are converged to about 5%, except beside narrow peaks and in dips. Those at the Fermi level are averaged over about 0.1 eV, so beside a steep edge they take in its tail.", "The rest of the states lies in shells that aren't named, such as most elements' outer s, or in no orbital, as between the atoms. Most metals' empty p shells aren't projected on, so their neighbours' counts and shares take in part of that weight.", "The d shell of Y is wide enough to take in part of the neighbours' states, so its weight in the filled states and at the Fermi level can be too high.", "These states are calculated without spin–orbit coupling, which would split Ir 5d."], "values": {"filled_shells": {"Y 4d": {"electrons_per_atom": 2.0, "centre_eV": -3.13, "lower_mark_eV": -7.7, "upper_mark_eV": -0.4}, "Ir 5d": {"electrons_per_atom": 8.1, "centre_eV": -3.3, "lower_mark_eV": -5.8, "upper_mark_eV": -1.6}, "Ga 4s": {"electrons_per_atom": 1.1, "centre_eV": -7.27, "lower_mark_eV": -9.9, "upper_mark_eV": -2.7}, "Ga 4p": {"electrons_per_atom": 2.1, "centre_eV": -3.98, "lower_mark_eV": -8.2, "upper_mark_eV": -0.6}, "Si 3p": {"electrons_per_atom": 2.8, "centre_eV": -4.57, "lower_mark_eV": -6.6, "upper_mark_eV": -1.4}}, "states_at_the_fermi_level_per_eV_per_atom": 0.54, "mean_states_per_eV_per_atom_in_ranges_from_the_fermi_level": {"−1.5 to 0 eV": 0.38, "−0.3 to 0 eV": 0.47, "0 to 0.3 eV": 0.59, "0 to 1.5 eV": 0.48}, "shares_at_the_fermi_level_percent": {"Ir 5d": 31, "Y 4d": 26, "Ga 4p": 22, "Si 3p": 9, "Ga 4s": 2, "the rest": 10}, "states_at_the_fermi_level_per_eV_per_atom_of_its_element": {"Y 4d": 0.71, "Ir 5d": 0.42, "Ga 4s": 0.049, "Ga 4p": 0.59, "Si 3p": 0.24}}, "structure": {"origin_choice": 2, "cell": {"a": 4.087, "c": 10.244}, "sites": [["Y", "2c", 0.25, 0.25, 0.2462], ["Ir", "2a", 0.75, 0.25, 0], ["Ir", "2c", 0.25, 0.25, 0.6467], ["Ga", "2b", 0.75, 0.25, 0.5], ["Si", "2c", 0.25, 0.25, 0.8754]], "relaxed_in": "r²SCAN", "starting_structure": "a calculated one, made by putting other elements into a structure from the Materials Project or the Crystallography Open Database and relaxing it with the learned potential PET-OMat"}, "ground_state": {"method": "r²SCAN", "program": "our DFT code", "energy_above_hull_meV_per_atom": 0, "magnetic_order": "none"}, "notes_on_the_results": {"notes": ["Within 1.5 eV of the Fermi level the density of states, per eV and atom and averaged over about 0.1 eV, is highest (0.65) at +1.40 eV. Within 1.5 eV of the Fermi level it is lowest (0.32) at −1.05 eV."]}, "run_times": {"this_property": ["Our DFT code, r²SCAN single point with density of states (10 atoms, 324 k-points, 1,792-point k-mesh for the density of states): 18 s on 16 vCPUs (AMD EPYC)."]}}